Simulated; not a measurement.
{"formula": "Cd2Ge2As3P", "space_group": "C2", "property": "self-trapping of a carrier as a small polaron", "of": {"carrier": "electron"}, "method": {"name": "r²SCAN+rVV10 supercell at one k-point, searched from several distortions in PBEsol, with the carrier's self-interaction avoided by taking its energy from an orbital of the distorted, neutral cell and its forces from a run with a twentieth of it", "program": "VASP 6.6.1, with our DFT code for the permittivities", "known_error": "In 34 cases in oxides and halides, of which only three were free holes, it agreed with measurement on whether a carrier traps itself."}, "notes": ["A starting distortion around a single atom was calculated for Ge, and for no other element.", "Only a few of the crystal's bonds and sites were distorted, so a trap elsewhere isn't ruled out."], "caution": "The crystal's structure or ground state is in some doubt; see the notes after the results.", "values": {"trapping_energy_eV": 0.0}, "structure": {"cell": {"a": 12.538, "b": 5.921, "c": 5.879, "beta": 117.47}, "sites": [["Cd", "4c", 0.1205, 0, 0.8608], ["Ge", "4c", 0.1236, 0.5125, 0.3781], ["As", "2a", 0, 0.2878, 0], ["As", "4c", 0.2505, 0.2608, 0.7244], ["P", "2b", 0, 0.7225, 0.5]], "relaxed_in": "r²SCAN+rVV10", "starting_structure": "a calculated one from the Open Quantum Materials Database"}, "ground_state": {"method": "r²SCAN+rVV10", "program": "our DFT code", "energy_above_hull_meV_per_atom": 2, "magnetic_order": "none"}, "notes_on_the_results": {"notes": ["The supercell has 48 atoms, and its images lie 10.9 Å apart. In that cell, at one mean-value k-point, away from Γ, VASP relaxed two starting distortions with PBEsol, in which none bound the electron, and then the likeliest of them with r²SCAN+rVV10. In r²SCAN+rVV10, at that k-point, the undistorted cell's lowest empty orbital is 40% on As, 29% on Ge, 18% on P and 13% on Cd, counting only what lies within spheres about the atoms, which would miss much of it if it is s-like.", "No self-trapped electron was found. From the likeliest starting structure it spread too far to count as localised in both functionals, even when the forces that it exerts on the atoms were artificially increased. So the trapping energy is given as 0. A large polaron, wider than the cell, isn't ruled out.", "The remaining notes are on the crystal's structure and ground state.", "In r²SCAN+rVV10, a gap as narrow as this crystal's is often half the real one, or less."]}, "run_times": {"this_property": ["Our DFT code, r²SCAN single point, 2 runs (8 atoms): 12 s (48 k-points) and 16 s (200 k-points) on 4 vCPUs (Intel Xeon 6975P-C).", "Our DFT code, r²SCAN single point with band energies, 2 runs (8 atoms, 135 k-points): 11 s (bands at 5 k-points) and 31 s (bands at 172 k-points) on 4 vCPUs.", "Our DFT code, r²SCAN DFPT permittivity and Born charges with their ground state (8 atoms, 50 k-points): 1.9 min on 16 vCPUs (AMD EPYC).", "Our DFT code, r²SCAN DFPT Γ-point phonons with their ground state (8 atoms, 50 k-points): 13 min on 16 vCPUs (AMD EPYC).", "pydefect, finite-size charge corrections: 2 s on 4 vCPUs (Intel Xeon)."]}}